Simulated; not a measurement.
{"material": "P6₄22 TaSi₂(10-10) on R-3m Bi(01-12)", "family": "joints between two conductors", "design": {"substrate": "Bi", "film": "TaSi2", "fit": 1}, "method": "One abrupt interface between two stoichiometric slabs in vacuum, at 0 K, with the film strained to the substrate. Indices are on the axes of each space group's standard setting. Each crystal was relaxed beforehand in r²SCAN+rVV10 in VASP. The learned potential PET-MAD ranked its faces and endings, and with D3 chose the arrangement, and but for magnetic metals and some other magnets set the film's thinning and inner displacements and each slab's far face, which DFT holds as they are. r²SCAN+rVV10 in our DFT code (PAW, 480 eV, dipole correction) relaxed up to 6 Å on each side of the interface, and the same atoms of each slab alone, for up to three pairs of endings. The values are those of the pair with the highest work of separation less the cost of its two cuts, which is the potential's less what the bare slabs gain in DFT.", "check_against_measurements": {"summary": "The works were compared with published values for 30 pairs. The 6 pairs of solid elements, whose values rest on estimated surface energies, were 0.27 J/m² off (root mean square), but the 24 of a metal on a carbide, nitride or boride, mostly measured as liquid drops and then raised by 28% (the median by which the solid metals' calculated surface energies exceed their liquids' measured surface tensions), were 1.3 J/m² too high on average, and their differences hardly beat predicting none (1.15 against 1.26 J/m²). The work functions of 41 faces, nearly all of elements, were 0.31 eV off, and 0.11 eV too low on average. Works between other compounds, and the distance, are unchecked. About a fifth of the library was added after this comparison: most of its magnets, ordered alloys and semimetals, every crystal of over 24 atoms, and those with Pr, Nd or a noble gas.", "properties": {"work of separation": {"bar": "missed, with an error in a change of 1.18 J/m², against a bar of 0.45 and 1.44 for predicting no change", "least_change_taken_as_resolved": "1.45 J/m²"}, "contact potential": {"bar": "missed, with an error in a change of 0.41 eV, against a bar of 0.30 and 0.82 for predicting no change", "least_change_taken_as_resolved": "0.45 eV"}}}, "warnings": ["So thin a slab of Bi(01-12) tends to pair its four planes into two bilayers, and then lacks the bulk's interior.", "Nothing tests how far the two crystals would react in time, or whether this interface could be grown. Other faces, endings or oxygen contents can give very different values."], "caution": "Some of these results are doubtful; see the notes after them.", "substrate": {"formula": "Bi", "space_group": "R-3m", "lattice_lengths_A": [4.524, 4.524, 12.052], "face": "(01-12)", "cells_in_the_ending": 1, "outer_planes_before_relaxing": "Bi₂, Bi₂ at 3.4 Å", "bare_work_function_eV": 4.02}, "film": {"formula": "TaSi2", "space_group": "P6_422", "lattice_lengths_A": [4.767, 4.767, 6.553], "face": "(10-10)", "cells_in_the_ending": 1, "outer_planes_before_relaxing": "Ta, Si₂ at 0.7 Å, Si at 1.3 Å, Ta₂ at 2.1 Å", "on_the_relaxed_bare_face": "each element's outermost atom lies at a depth of 0.0 Å for Ta and 0.4 Å for Si", "note": "The lattice lengths are the unstrained crystal's, and the bare levels the strained film's.", "bare_work_function_eV": 3.85}, "fit": "2 cells of TaSi₂(10-10) on 3 of Bi(01-12), with [1-210] along [01-1-1], in 65.0 Å² and 78 atoms; the film is strained by +3.6% and +0.5% in the plane and −0.7% along its normal", "values": {"work_of_separation_J_per_m2": 1.64, "shortest_distance_across_A": 2.75, "contact_potential_eV": -0.17}, "standard_errors": {"contact_potential_eV": 0.08}, "definitions": {"work_of_separation_J_per_m2": "The energy to part the interface into two relaxed slabs, with the film still strained.", "shortest_distance_across_A": "The shortest distance between an atom of the substrate and one of the film.", "contact_potential_eV": "The film's work function less the substrate's, on the bare faces that join.", "standard_errors": "Rough allowances for tied endings, a field in a slab, charge in r²SCAN's bands or a semimetal's gap on the k-mesh. They aren't statistical, and leave out the method's own error."}, "search": ["the learned potential PET-MAD, with D3's dispersion, relaxed 32 placings of 2 pairs of endings, and has a work of separation of 1.68 J/m² for this one", "Bi ends, before relaxing and in one cell of its face, in Bi₂, Bi₂ at 3.4 Å", "TaSi₂ ends, before relaxing and in one cell of its face, in Ta, Si₂ at 0.7 Å, Si at 1.3 Å, Ta₂ at 2.1 Å", "TaSi₂ is chiral, and the search may have laid it in either hand"], "other_endings": ["in the same DFT with TaSi₂ ending in Si₂, Si at 0.7 Å, Ta₂ at 1.4 Å, Si at 2.2 Å, which ranks 0.59 J/m² behind: contact potential +0.40 eV and work of separation 1.04 J/m², with a bare work function of 4.42 eV for TaSi₂ and Si–Bi nearest across (its joined cell's furthest atom, of Bi, moved 0.60 Å)"], "bonding": "shortest distance across 2.75 Å (Si–Bi, the film's atom first); contacts within 1.17 times their covalent radii and 0.7 Å of both atoms' shortest: Si–Bi 3.1 per nm² at 2.75 Å, Ta–Bi 12.3 per nm² at 2.86–3.30 Å", "structure": {"cell_A": [[0.0, 4.792, 0.0], [-13.571, 0.0, 0.0], [0.0, 0.0, 35.84]], "symbols": "Bi Bi Bi Bi Bi Bi Bi Bi Bi Bi Bi Bi Bi Bi Bi Bi Bi Bi Bi Bi Bi Bi Bi Bi Si Si Si Ta Ta Si Si Si Ta Si Si Si Ta Ta Si Si Si Ta Si Si Si Ta Ta Si Si Si Ta Si Si Si Ta Ta Si Si Si Ta Si Si Si Ta Ta Si Si Si Ta Si Si Si Ta Ta Si Si Si Ta", "substrate_atoms": 24, "positions_from_the_learned_potential_A": [[-9.06, 3.03, 6.5], [-6.79, 0.26, 6.56], [-6.79, 0.55, 9.61], [-9.05, 2.61, 9.58], [-4.54, 2.92, 13.23], [-6.73, 0.19, 13.29], [-6.71, 0.2, 16.68], [-9.06, 2.29, 15.87], [-4.53, 3.03, 6.5], [-2.27, 0.26, 6.56], [-2.27, 0.55, 9.61], [-4.53, 2.61, 9.58], [-13.55, 2.95, 12.82], [-2.28, 0.13, 12.85], [-2.16, 0.63, 15.93], [-4.52, 2.69, 16.58], [-0.01, 3.03, 6.5], [-11.32, 0.26, 6.56], [-11.32, 0.55, 9.61], [-0.01, 2.61, 9.58], [-9.0, 3.02, 12.81], [-11.31, 0.2, 12.85], [-11.21, 0.13, 16.15], [-13.55, 2.74, 16.12], [-0.15, 2.44, 29.33], [-11.08, 0.34, 29.34], [-9.01, 3.79, 28.94], [-13.55, 0.14, 28.26], [-11.25, 2.64, 28.26], [-9.01, 1.39, 27.61], [-11.31, 0.26, 26.82], [-13.5, 2.52, 26.83], [-9.01, 3.79, 26.22], [-13.56, 0.24, 25.57], [-11.25, 2.54, 25.57], [-9.01, 1.39, 24.97], [-13.54, 2.59, 24.21], [-11.27, 0.2, 24.21], [-9.01, 3.8, 23.48], [-11.27, 2.66, 22.84], [-13.55, 0.13, 22.84], [-9.0, 1.4, 22.19], [-13.53, 2.63, 21.57], [-11.29, 0.16, 21.57], [-9.02, 3.8, 20.95], [-13.54, 0.18, 20.18], [-11.28, 2.61, 20.18], [-9.05, 1.45, 19.35], [-11.22, 0.19, 18.93], [-0.01, 2.6, 18.92], [-9.01, 3.83, 18.27], [-6.94, 2.44, 29.33], [-4.29, 0.34, 29.34], [-2.23, 3.79, 28.94], [-6.77, 0.14, 28.26], [-4.47, 2.64, 28.26], [-2.23, 1.39, 27.61], [-4.53, 0.26, 26.82], [-6.71, 2.52, 26.83], [-2.23, 3.79, 26.22], [-6.77, 0.24, 25.57], [-4.47, 2.54, 25.57], [-2.23, 1.39, 24.97], [-6.76, 2.59, 24.21], [-4.48, 0.2, 24.21], [-2.23, 3.79, 23.48], [-4.49, 2.65, 22.81], [-6.75, 0.14, 22.81], [-2.23, 1.39, 22.19], [-6.74, 2.64, 21.53], [-4.5, 0.14, 21.53], [-2.22, 3.78, 20.94], [-6.78, 0.19, 20.11], [-4.46, 2.58, 20.12], [-2.19, 1.35, 19.34], [-4.41, 0.16, 18.9], [-6.82, 2.6, 18.88], [-2.22, 3.75, 18.24]], "relaxed_positions_A": [[-9.06, 3.03, 6.5], [-6.79, 0.26, 6.56], [-6.79, 0.55, 9.61], [-9.05, 2.61, 9.58], [-4.58, 2.93, 12.99], [-6.75, 0.22, 13.01], [-6.75, 0.2, 16.82], [-9.03, 2.24, 15.85], [-4.53, 3.03, 6.5], [-2.27, 0.26, 6.56], [-2.27, 0.55, 9.61], [-4.53, 2.61, 9.58], [-13.57, 2.96, 12.76], [-2.32, 0.14, 12.84], [-2.18, 0.69, 15.94], [-4.51, 2.68, 16.74], [-0.01, 3.03, 6.5], [-11.32, 0.26, 6.56], [-11.32, 0.55, 9.61], [-0.01, 2.61, 9.58], [-9.05, 3.05, 12.79], [-11.38, 0.23, 12.78], [-11.2, 0.13, 16.14], [-13.52, 2.7, 16.14], [-0.14, 2.44, 29.35], [-11.07, 0.34, 29.35], [-9.0, 3.78, 28.96], [-13.54, 0.14, 28.28], [-11.24, 2.64, 28.27], [-9.0, 1.39, 27.62], [-11.3, 0.26, 26.84], [-13.49, 2.52, 26.84], [-9.0, 3.79, 26.23], [-13.55, 0.24, 25.59], [-11.24, 2.54, 25.58], [-9.0, 1.39, 24.98], [-13.53, 2.59, 24.23], [-11.26, 0.19, 24.23], [-9.0, 3.78, 23.51], [-11.26, 2.64, 22.83], [-13.53, 0.14, 22.83], [-8.99, 1.39, 22.18], [-13.54, 2.65, 21.55], [-11.25, 0.14, 21.56], [-9.0, 3.79, 20.94], [-13.52, 0.19, 20.18], [-11.27, 2.6, 20.18], [-9.07, 1.41, 19.33], [-11.24, 0.15, 18.89], [0.01, 2.65, 18.89], [-9.05, 3.79, 18.26], [-6.93, 2.44, 29.35], [-4.28, 0.34, 29.35], [-2.22, 3.78, 28.96], [-6.76, 0.14, 28.28], [-4.46, 2.64, 28.27], [-2.22, 1.39, 27.62], [-4.52, 0.26, 26.84], [-6.7, 2.52, 26.84], [-2.22, 3.79, 26.23], [-6.76, 0.24, 25.59], [-4.46, 2.54, 25.58], [-2.22, 1.39, 24.98], [-6.75, 2.59, 24.23], [-4.47, 0.19, 24.23], [-2.22, 3.79, 23.51], [-4.49, 2.64, 22.8], [-6.73, 0.14, 22.8], [-2.23, 1.39, 22.18], [-6.73, 2.64, 21.5], [-4.49, 0.14, 21.49], [-2.22, 3.79, 20.93], [-6.78, 0.17, 20.04], [-4.44, 2.62, 20.04], [-2.16, 1.37, 19.32], [-4.41, 0.22, 18.82], [-6.81, 2.56, 18.81], [-2.18, 3.78, 18.24]], "largest_force_eV_per_A": 0.057}, "notes_on_the_results": {"warnings": ["Bi has few states at its Fermi level, which its faces, strain or doping can therefore move, and it's calculated without spin–orbit coupling. On this k-mesh its slab shows a gap of 0.16 eV, within which that level is unsure, and the standard errors allow half of it."]}, "run_times": ["structure search with the learned potential PET-MAD and D3 (78 atoms): 128 s on 16 vCPUs (Intel Xeon).", "r²SCAN+rVV10 relaxation of a slab in our DFT code, 5 runs (24 to 78 atoms): 47 to 119 s each on 16 vCPUs (AMD EPYC, Intel Xeon).", "r²SCAN+rVV10 single point of a slab in our DFT code, 4 runs (24 to 78 atoms): 51 to 214 s each on 16 vCPUs (AMD EPYC).", "r²SCAN+rVV10 single point of a slab in our DFT code (78 atoms): 115 s on 60 vCPUs (AMD EPYC)."]}